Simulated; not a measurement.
{"formula": "Co5NiPt6", "space_group": "Immm", "property": "orbital make-up of the electronic states", "method": {"name": "r²SCAN, with Löwdin's projections of the states", "program": "our DFT code", "known_error": "In our tests on 61 crystals, our DFT code and VASP agreed within 0.05 eV on a centre and 1 point on a share nine times in ten, but another choice of orbitals often changes a share by 10 to 60% of itself, and typically moves a centre by 0.1 eV, or by 0.3 for an early metal's d and 0.7 for a metal's p."}, "notes": ["Our DFT code projects the states on free atoms' orbitals, made orthogonal by Löwdin's method, and our own script averages over energy, so counts and shares are approximate.", "A shell's centre is the mean energy of the middle 80% of its filled states, over all its element's atoms, and its marks are the means around their 10% and 90% points. Its count includes its share of the bonds, so a formally empty shell has one too.", "Energies are from the Fermi level, and states are counted down to −12 eV. A shell may have gaps between its marks, so its centre is a mean and needn't be a level. Weight in a distant band can pull a mark far out, and the centre too.", "Densities of states are of both spins, and are converged to about 5%, except beside narrow peaks and in dips. Those at the Fermi level are averaged over about 0.1 eV, so beside a steep edge they take in its tail.", "The rest of the states lies in shells that aren't named, such as most elements' outer s, or in no orbital, as between the atoms. Most metals' empty p shells aren't projected on, so their neighbours' counts and shares take in part of that weight.", "These states are calculated without spin–orbit coupling, which would split Pt 5d.", "The remaining notes are on the crystal's structure and ground state.", "r²SCAN puts the magnetic metals Cr, Fe and Co too low in energy beside many of their compounds, so one that has been made can seem unstable, most of all where that element is among its competing phases.", "r²SCAN can give a metal moments that are too large, or that the real one lacks, and can choose the wrong order."], "structure": {"cell": {"a": 3.824, "b": 7.408, "c": 11.318}, "sites": [["Co", "2a", 0, 0, 0], ["Co", "4i", 0, 0, 0.3309], ["Co", "4j", 0.5, 0, 0.1663], ["Ni", "2d", 0.5, 0, 0.5], ["Pt", "4h", 0, 0.2484, 0.5], ["Pt", "8l", 0, 0.2507, 0.1667]], "relaxed_in": "r²SCAN", "starting_structure": "a calculated one from the Alexandria database"}, "values": {"filled_shells": {"Co 3d": {"electrons_per_atom": 7.6, "centre_eV": -2.79, "lower_mark_eV": -5.2, "upper_mark_eV": -0.7}, "Ni 3d": {"electrons_per_atom": 8.7, "centre_eV": -2.15, "lower_mark_eV": -4.4, "upper_mark_eV": -0.7}, "Pt 5d": {"electrons_per_atom": 9.0, "centre_eV": -3.79, "lower_mark_eV": -6.2, "upper_mark_eV": -1.2}}, "states_at_the_fermi_level_per_eV_per_atom": 0.74, "mean_states_per_eV_per_atom_in_ranges_from_the_fermi_level": {"−1.5 to 0 eV": 1.21, "−0.3 to 0 eV": 0.73, "0 to 0.3 eV": 0.8, "0 to 1.5 eV": 0.86}, "shares_at_the_fermi_level_percent": {"Co 3d": 54, "Pt 5d": 21, "Ni 3d": 12, "the rest": 13}, "states_at_the_fermi_level_per_eV_per_atom_of_its_element": {"Co 3d": 0.97, "Ni 3d": 1.05, "Pt 5d": 0.32}}, "ground_state": {"method": "r²SCAN", "program": "our DFT code", "energy_above_hull_meV_per_atom": 3, "magnetic_order": "ferromagnetic"}, "notes_on_the_results": {"notes": ["Within 1.5 eV of the Fermi level the density of states, per eV and atom and averaged over about 0.1 eV, is highest (1.73) at −1.25 eV. Within 1.5 eV of the Fermi level it is lowest (0.44) at the upper end of that range."]}, "run_times": {"this_property": ["Our DFT code, r²SCAN single point with density of states (12 atoms, 11×11×11 k-mesh, 19×19×19 k-mesh for the density of states, spin-polarised): 7.1 min on 16 vCPUs (Intel Xeon)."]}}